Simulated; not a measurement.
{"material": "amorphous SiO₂/largely crystalline HfO₂ with an oxide layer of 75% Y and 25% Lu", "family": "dipole layers between amorphous silica and largely crystalline hafnia", "design": {"dopant": "Y", "codopant": "Lu", "share": 25}, "added_cations_1e14_per_cm2": {"Lu": 1.81, "Y": 5.44}, "method": "Learned potentials made this structure. NEP89 quenched the two films, and PET-MAD relaxed them, and then, with every mass set to 25 u, melted the middle of the stack at 5000 K, held it at 3200 K for 4.5 ps, cooled it to 1400 K in 9 ps and then to 100 K, and relaxed it. r²SCAN at 500 eV (PAW, Γ point, dipole correction) then relaxed it for up to 12 steps, towards 0.12 eV/Å. Atoms tagged 0 stayed where the potentials put them, and those tagged 2 moved as one body. The undoped stacks' and crystalline oxides' values were calculated beforehand in the DFT code, with the same PAW files. A threshold shift is the vacuum step of a blank, which is the same stack with a layer of HfO₂, less this stack's.", "check_against_measurements": "This method missed its check: for six elements, differences between mean shifts were 0.32 V off, where 0.25 was allowed and predicting no change gives 0.44. That supports a large change's direction, and not its size. The other quantities are unchecked. No measured shift was compared for Lu. Measured with Y alone, in other stacks: −0.14 V for 0.1 nm of its oxide, and −0.22 V for 0.7 nm (Zheng et al., IEEE Transactions on Electron Devices, 2022).", "limits": "There is no silicon channel, gate metal or fixed charge, and the layer was put at the interface by hand. The potentials have no explicit long-range electrostatics. PET-MAD's energies favour large dipoles more than r²SCAN's do, so it probably exaggerates differences between layers. The slab's free faces can set its gap. The melt's height is fixed by an assumed volume for each oxide, which the added thickness mostly repeats.", "note": "This is one small glass. Its step scatters from glass to glass by 0.6 to 1.2 V, depending on the layer, so only the mean of many is a prediction. A state's shares are as the DFT code divides it among the atoms, and another division would give other shares.", "zero_of_the_shifts": "The blank only adds HfO₂ to HfO₂, which should shift nothing, yet its vacuum step lies 0.26 ± 0.05 V from that of the stack with no layer, for an unknown cause. So the zero of these shifts is unsure by about that much, and those from the blank were mostly more negative than the measured ones.", "threshold_shift_of_all_cells_V": {"mean": -0.288, "standard_error": 0.077, "cells": 128, "mean_from_the_stack_with_no_layer": -0.024}, "r2SCAN": {"vacuum_step_hafnia_less_silica_eV": -0.573, "slab_gap_eV": 4.134, "highest_filled_state_shares": {"O": 0.93, "Si": 0.0, "Hf": 0.01, "Y": 0.03, "Lu": 0.02}, "lowest_empty_state_shares": {"O": 0.64, "Si": 0.13, "Hf": 0.02, "Y": 0.19, "Lu": 0.01}, "threshold_shift_V": -0.779, "largest_force_left_eV_per_angstrom": 0.065, "dopants": {"Lu": {"effective_coordination_number": 5.17, "oxygen_bond_angstrom": 2.182, "share_of_its_oxygens_on_Si": 0.44, "share_of_its_oxygens_on_Hf": 0.33}, "Y": {"effective_coordination_number": 4.42, "oxygen_bond_angstrom": 2.222, "share_of_its_oxygens_on_Si": 0.4, "share_of_its_oxygens_on_Hf": 0.45}}, "Si_O_Si_bridges": 44, "oxygens_on_one_Si": 8, "O_O_bonds": 0}, "structure_from_the_learned_potentials": {"cell_angstrom": [10.5, 10.5, 29.0], "elements": "O O O O Si O O Si O Si O Si O O O O O Si Si O O Si Si Si O Si O O O Si O O O Si Si O O O Si O Si O O Si O Si O O Si O O O O O Si O O O O O O Si O Si Si O O O Si O O Si O O Hf O O O O O Hf O Hf Hf O O O Hf Hf O Hf Hf O O Hf Hf O O O O O O O O O Hf O O Hf Hf O O O O O O O Hf O O O Hf Hf Hf O Hf Hf O O O Hf O O O Hf O O O Hf O Hf O Hf O O O Y Y Y Lu O O O O Y O O O Y Y O O Lu O", "tags": "11101010110011101010101001111111010100000111000000000001100111001111000111221212221211212222211111112212122121221211212111211122221221122111212211111111111111111111", "positions_angstrom": [[5.852, 8.788, 14.643], [7.805, 8.282, 9.714], [9.88, 2.213, 12.192], [5.884, 2.443, 5.552], [0.845, 1.64, 11.694], [0.564, 1.267, 5.466], [7.452, 1.937, 12.551], [8.22, 1.629, 8.352], [8.824, 5.974, 9.386], [5.785, 7.335, 15.435], [4.979, 0.571, 7.317], [3.121, 4.092, 7.734], [6.685, 8.981, 11.943], [0.578, 9.23, 9.798], [5.59, 5.823, 14.929], [8.508, 2.124, 5.312], [9.293, 9.116, 11.756], [9.2, 8.319, 5.929], [1.566, 8.196, 9.036], [8.0, 7.351, 5.323], [5.613, 1.1, 9.841], [5.835, 0.018, 8.57], [7.942, 8.276, 11.338], [1.862, 1.843, 8.829], [3.276, 1.653, 5.683], [4.44, 7.767, 9.122], [8.42, 1.916, 9.93], [3.202, 4.936, 9.067], [0.019, 5.426, 11.465], [1.312, 6.359, 11.18], [8.269, 4.136, 11.266], [1.201, 6.718, 9.596], [7.012, 6.582, 7.6], [8.962, 5.553, 10.959], [3.934, 6.487, 6.221], [3.067, 8.492, 9.592], [9.583, 1.3, 7.548], [5.411, 6.386, 5.527], [4.66, 1.943, 6.501], [0.157, 7.94, 5.28], [6.974, 6.236, 5.998], [0.952, 0.022, 12.056], [3.206, 1.86, 9.724], [8.444, 2.534, 11.435], [1.915, 0.639, 7.737], [9.534, 1.0, 5.945], [1.792, 3.168, 7.866], [2.84, 7.321, 5.362], [8.152, 7.243, 8.56], [7.395, 0.229, 8.164], [2.162, 9.77, 5.476], [4.149, 7.168, 7.663], [7.429, 4.682, 5.68], [3.195, 5.057, 6.446], [1.643, 8.293, 5.859], [4.696, 3.737, 10.817], [4.851, 6.536, 10.156], [9.048, 9.944, 5.678], [7.467, 2.858, 7.594], [8.24, 6.734, 11.824], [2.741, 5.622, 11.492], [4.509, 2.056, 10.643], [4.41, 3.12, 7.59], [1.981, 0.748, 6.092], [3.948, 5.167, 10.46], [0.777, 1.8, 10.047], [5.473, 9.003, 8.952], [1.895, 2.345, 12.643], [7.337, 3.072, 5.986], [9.196, 7.953, 7.532], [1.437, 8.235, 7.456], [0.365, 9.166, 11.41], [4.46, 1.4, 12.129], [0.443, 6.051, 19.74], [2.193, 0.623, 23.292], [0.44, 7.022, 23.717], [4.012, 3.473, 20.052], [2.196, 9.87, 21.708], [7.396, 0.781, 19.646], [5.694, 9.877, 21.705], [9.192, 0.624, 23.29], [5.693, 7.35, 21.906], [9.183, 10.224, 19.593], [5.693, 0.627, 23.289], [7.364, 3.477, 19.957], [0.465, 0.776, 19.753], [5.693, 2.1, 21.899], [7.536, 2.254, 18.16], [7.444, 8.464, 22.188], [7.444, 4.582, 23.662], [5.692, 5.876, 23.294], [0.444, 3.21, 22.19], [3.944, 4.581, 23.665], [0.477, 3.487, 19.984], [7.421, 7.493, 18.343], [0.438, 2.245, 18.227], [5.683, 8.87, 18.03], [5.674, 6.3, 18.134], [2.213, 6.254, 17.812], [0.504, 2.824, 16.158], [0.443, 4.58, 23.662], [9.194, 7.345, 21.896], [0.528, 8.774, 20.014], [7.446, 7.024, 23.716], [7.309, 8.743, 20.069], [7.444, 3.214, 22.188], [2.193, 7.342, 21.902], [9.103, 8.741, 18.303], [3.942, 8.462, 22.192], [9.224, 4.897, 19.558], [7.443, 9.832, 23.664], [0.442, 9.829, 23.659], [9.245, 1.046, 17.947], [2.193, 2.093, 21.901], [2.264, 1.092, 18.006], [3.951, 8.725, 20.019], [3.941, 7.022, 23.72], [5.719, 4.857, 19.573], [9.194, 2.096, 21.901], [0.191, 8.167, 16.359], [3.892, 5.987, 19.836], [2.157, 4.946, 19.61], [3.942, 3.213, 22.19], [3.971, 7.44, 18.38], [5.61, 3.572, 17.889], [2.195, 10.152, 19.559], [2.192, 5.873, 23.294], [5.692, 4.628, 21.707], [3.942, 1.773, 23.716], [3.944, 9.831, 23.666], [3.921, 2.212, 18.466], [7.442, 1.774, 23.714], [9.19, 9.873, 21.706], [1.13, 6.144, 15.015], [5.69, 10.144, 19.601], [9.194, 4.622, 21.704], [0.443, 1.771, 23.72], [7.518, 6.009, 19.767], [0.394, 7.62, 18.306], [3.945, 0.78, 19.906], [9.193, 5.876, 23.288], [3.649, 3.283, 15.355], [0.444, 8.459, 22.188], [2.195, 4.622, 21.709], [5.472, 0.983, 17.84], [2.287, 3.607, 18.096], [5.786, 3.729, 15.564], [9.372, 6.498, 15.544], [2.118, 8.142, 15.541], [4.906, 10.071, 16.101], [2.289, 8.79, 17.989], [1.136, 7.81, 11.983], [5.333, 1.175, 14.763], [8.702, 4.658, 14.755], [6.166, 0.24, 12.971], [4.284, 7.686, 16.243], [7.259, 7.361, 16.241], [9.262, 6.257, 17.811], [9.238, 2.741, 14.833], [1.984, 4.487, 16.05], [9.182, 3.537, 18.117], [7.506, 2.431, 16.131], [3.272, 1.573, 14.072], [2.999, 10.164, 15.092]]}, "structure_after_r2SCAN": {"cell_angstrom": [10.5, 10.5, 29.0], "elements": "O O O O Si O O Si O Si O Si O O O O O Si Si O O Si Si Si O Si O O O Si O O O Si Si O O O Si O Si O O Si O Si O O Si O O O O O Si O O O O O O Si O Si Si O O O Si O O Si O O Hf O O O O O Hf O Hf Hf O O O Hf Hf O Hf Hf O O Hf Hf O O O O O O O O O Hf O O Hf Hf O O O O O O O Hf O O O Hf Hf Hf O Hf Hf O O O Hf O O O Hf O O O Hf O Hf O Hf O O O Y Y Y Lu O O O O Y O O O Y Y O O Lu O", "tags": "11101010110011101010101001111111010100000111000000000001100111001111000111221212221211212222211111112212122121221211212111211122221221122111212211111111111111111111", "positions_angstrom": [[5.543, 8.923, 14.178], [7.858, 8.306, 9.699], [9.787, 2.235, 12.126], [5.884, 2.443, 5.552], [0.766, 1.759, 11.581], [0.564, 1.267, 5.466], [7.346, 2.059, 12.496], [8.22, 1.629, 8.352], [8.834, 5.996, 9.388], [5.531, 7.387, 14.785], [4.979, 0.571, 7.317], [3.121, 4.092, 7.734], [6.756, 9.095, 11.852], [0.626, 9.298, 9.791], [5.383, 5.945, 14.11], [8.508, 2.124, 5.312], [9.366, 9.142, 11.758], [9.2, 8.319, 5.929], [1.588, 8.235, 9.036], [8.0, 7.351, 5.323], [5.612, 1.13, 9.809], [5.835, 0.018, 8.57], [7.999, 8.347, 11.312], [1.862, 1.843, 8.829], [3.276, 1.653, 5.683], [4.452, 7.779, 9.113], [8.378, 1.945, 9.914], [3.181, 4.946, 9.07], [0.018, 5.502, 11.477], [1.33, 6.42, 11.238], [8.252, 4.204, 11.223], [1.206, 6.789, 9.656], [7.012, 6.582, 7.6], [8.971, 5.609, 10.959], [3.934, 6.487, 6.221], [3.093, 8.532, 9.575], [9.583, 1.3, 7.548], [5.411, 6.386, 5.527], [4.66, 1.943, 6.501], [0.157, 7.94, 5.28], [6.974, 6.236, 5.998], [0.962, 0.162, 12.013], [3.193, 1.872, 9.69], [8.359, 2.601, 11.383], [1.915, 0.639, 7.737], [9.534, 1.0, 5.945], [1.792, 3.168, 7.866], [2.84, 7.321, 5.362], [8.152, 7.243, 8.56], [7.395, 0.229, 8.164], [2.162, 9.77, 5.476], [4.149, 7.168, 7.663], [7.429, 4.682, 5.68], [3.195, 5.057, 6.446], [1.643, 8.293, 5.859], [4.71, 3.767, 10.774], [4.856, 6.553, 10.141], [9.048, 9.944, 5.678], [7.467, 2.858, 7.594], [8.276, 6.802, 11.852], [2.76, 5.68, 11.51], [4.5, 2.101, 10.574], [4.41, 3.12, 7.59], [1.981, 0.748, 6.092], [3.944, 5.198, 10.456], [0.694, 1.817, 9.947], [5.5, 8.998, 8.938], [1.826, 2.619, 12.349], [7.337, 3.072, 5.986], [9.196, 7.953, 7.532], [1.437, 8.235, 7.456], [0.426, 9.27, 11.398], [4.351, 1.418, 12.011], [0.219, 6.082, 19.038], [1.997, 0.666, 22.6], [0.245, 7.065, 23.024], [3.834, 3.508, 19.367], [2.001, 9.913, 21.016], [7.247, 0.778, 19.03], [5.498, 9.92, 21.013], [8.996, 0.667, 22.598], [5.498, 7.393, 21.213], [9.029, 10.228, 18.898], [5.497, 0.67, 22.597], [7.207, 3.51, 19.284], [0.316, 0.804, 19.062], [5.497, 2.143, 21.207], [7.31, 2.223, 17.556], [7.248, 8.507, 21.496], [7.248, 4.625, 22.97], [5.497, 5.92, 22.601], [0.249, 3.252, 21.498], [3.748, 4.624, 22.973], [0.255, 3.522, 19.297], [7.22, 7.51, 17.662], [0.279, 2.257, 17.571], [5.446, 8.853, 17.386], [5.461, 6.299, 17.439], [1.979, 6.254, 17.126], [0.436, 2.787, 15.507], [0.247, 4.622, 22.97], [8.998, 7.388, 21.204], [0.32, 8.807, 19.302], [7.25, 7.067, 23.023], [7.119, 8.753, 19.373], [7.248, 3.257, 21.496], [1.997, 7.386, 21.21], [8.898, 8.766, 17.581], [3.746, 8.505, 21.5], [9.016, 4.902, 18.837], [7.248, 9.875, 22.971], [0.246, 9.872, 22.967], [9.077, 1.061, 17.275], [1.997, 2.136, 21.209], [2.142, 1.091, 17.286], [3.748, 8.753, 19.341], [3.745, 7.065, 23.028], [5.529, 4.888, 18.895], [8.998, 2.139, 21.209], [-0.019, 8.13, 15.63], [3.675, 6.008, 19.159], [1.93, 4.978, 18.934], [3.747, 3.256, 21.498], [3.741, 7.431, 17.715], [5.484, 3.594, 17.251], [2.031, 10.17, 18.866], [1.997, 5.916, 22.602], [5.497, 4.671, 21.015], [3.747, 1.816, 23.024], [3.749, 9.874, 22.973], [3.758, 2.258, 17.795], [7.246, 1.817, 23.022], [8.995, 9.916, 21.013], [0.793, 6.03, 14.297], [5.508, 10.163, 18.95], [8.998, 4.665, 21.012], [0.247, 1.814, 23.028], [7.32, 6.031, 19.071], [0.185, 7.635, 17.589], [3.744, 0.818, 19.241], [8.997, 5.918, 22.596], [3.58, 3.41, 14.907], [0.248, 8.502, 21.495], [2.0, 4.664, 21.017], [5.34, 0.998, 17.298], [2.08, 3.614, 17.462], [5.76, 3.898, 14.941], [9.085, 6.489, 14.83], [1.851, 8.075, 14.718], [4.465, 10.01, 15.699], [2.108, 8.8, 17.304], [1.222, 7.925, 12.026], [4.993, 1.148, 14.537], [8.143, 4.617, 14.416], [6.047, 0.294, 12.887], [4.004, 7.613, 15.576], [7.017, 7.384, 15.561], [9.038, 6.278, 17.114], [8.996, 2.75, 14.501], [1.818, 4.522, 15.409], [9.0, 3.542, 17.365], [7.223, 2.295, 15.547], [3.033, 1.612, 13.802], [2.659, 10.113, 14.543]]}, "run_times": ["melt and quench of 2 cells with the learned potential PET-MAD, 64 runs (164 atoms): 2,551 to 5,134 s each on 4 vCPUs (AMD EPYC, Intel Xeon).", "r²SCAN relaxation, 128 runs (164 atoms): 140 to 786 s each on 16 vCPUs (AMD EPYC, Intel Xeon).", "HSE06 single point, 4 runs (164 atoms): 558 to 772 s each on 16 vCPUs (AMD EPYC)."]}